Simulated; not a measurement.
{"formula": "SrSe", "space_group": "Fm-3m", "property": "point defect", "of": {"defect": "interstitial Se"}, "method": {"name": "DD-RSH-CAM supercell at one k-point, with the atoms held where r²SCAN+rVV10 left them after a search in PBEsol, and corrected for its size", "program": "VASP 6.6.1, with our DFT code for the band gap and the permittivities, and pydefect 0.10.1 for the correction"}, "notes": ["Charges from +2 to −2 were calculated, in a supercell of 54 atoms whose images lie 13.2 Å apart. There, at one mean-value k-point, away from Γ, VASP relaxed 13 defect structures with PBEsol, and then, with r²SCAN+rVV10, the best at each charge that the defect held. A relaxation stops, often at its first step in the second functional, once it is predicted to gain under 4 meV more in the first or 8 meV in the second, and that gain is counted. One that runs out of steps may have up to 50 meV left. The size correction (after Kumagai and Oba) uses a static permittivity of 10.2.", "Each charge's spin was chosen at a k-point that splits degenerate levels, and in PBEsol unless another came close there, so a higher one may be the true one. Only the nearest neighbours are listed, so longer bonds may be left out.", "The remaining notes are on the crystal's structure and ground state.", "The gap in r²SCAN+rVV10 is typically 20 to 30% too narrow, by our tests."], "caution": "Some of these results are doubtful; see the notes after them.", "values": {"host_band_gap_eV": 3.73, "stable_charges": [2, 1, 0, -2], "transition_levels": [{"charges": "+2/+1", "above_valence_band_eV": 0.59, "below_conduction_band_eV": 3.14}, {"charges": "+1/0", "above_valence_band_eV": 0.64, "below_conduction_band_eV": 3.09}, {"charges": "0/-2", "above_valence_band_eV": 3.47, "below_conduction_band_eV": 0.26}]}, "structure": {"cell": {"a": 6.243}, "sites": [["Sr", "4a", 0, 0, 0], ["Se", "4b", 0.5, 0.5, 0.5]], "relaxed_in": "r²SCAN+rVV10", "starting_structure": "a measured one from the Crystallography Open Database"}, "ground_state": {"method": "r²SCAN+rVV10", "program": "our DFT code", "energy_above_hull_meV_per_atom": 0, "magnetic_order": "none"}, "notes_on_the_results": {"notes": ["VASP then ran DD-RSH-CAM on six of the defect's structures and on the perfect cell, with the atoms held. Those are the states that were stable in r²SCAN or might become so, and the hybrid hasn't tested any other charge. The valence-band top is the perfect cell's highest level, moved by r²SCAN's step from its k-point to the true top, and the gap of 3.7 eV is DD-RSH-CAM's by our DFT code. DD-RSH-CAM's share of exact exchange falls from 100% at short range to 21% at long range, which is the inverse of the crystal's electronic permittivity, and is half way between at 0.4 Å.", "As the Fermi level rises through the gap, the defect's charge goes from +2 to +1, then 0, then −2. (+2/+1) lies 0.59 eV above the valence-band top and 3.14 eV below the conduction-band bottom. (+1/0) lies 0.64 eV above the valence-band top and 3.09 eV below the conduction-band bottom. (0/−2) lies 3.47 eV above the valence-band top and 0.26 eV below the conduction-band bottom. It takes more than one electron at once (negative U), and there the charge −1 lies 0.24 eV higher.", "Counting from the valence-band top, the study from r²SCAN+rVV10's energies, in HSE06's gap of 3.1 eV, has (+2/+1) at 0.15 eV; (+1/0) at 0.36 eV; (0/−2) at 2.98 eV. That puts (+2/+1) 2.91 eV, (+1/0) 2.70 eV and (0/−2) 0.09 eV below HSE06's conduction-band bottom.", "At a charge of −2, it has 4 Sr at 2.78 Å and 4 Se at 3.12 to 3.17 Å. At a charge of 0, it has 2 Se at 2.52 to 2.69 Å and 2 Sr at 2.76 Å. At a charge of +1, with one unpaired electron and 47% of the atoms' spin on one Se, it has 2 Se at 2.47 to 2.64 Å and 2 Sr at 2.79 Å. At a charge of +2, it has 3 Se at 2.55 to 2.58 Å and 1 Sr at 2.80 Å, and one Sr atom has moved 0.8 Å away from it.", "That near the conduction-band bottom, and at so high a charge, (0/−2) may not lie in the gap at all, given the error of the correction for the cell's size.", "The charge +1 is stable by only 0.03 eV, which is within this method's error, so it may not be stable at all."], "on_the_method": {"known_error": "This sort of defect wasn't checked systematically, but donors' levels deeper than 0.1 eV were 0.4 eV from measured ones on average, and anion vacancies' 0.2 eV."}}, "run_times": {"this_property": ["Our DFT code, r²SCAN DFPT permittivity and Born charges with their ground state (2 atoms, 5×5×5 k-mesh, further k-points of its own for the field's response): 9 s on 4 vCPUs (AMD EPYC).", "Our DFT code, RPA@r²SCAN dielectric matrix at one q-point with its ground state (2 atoms, 2×2×2 k-mesh, 546 empty bands, 150 eV screening cutoff): 4 s on 4 vCPUs (AMD EPYC).", "Our DFT code, DD-RSH-CAM single point (2 atoms, 5×5×5 k-mesh): 6 s on 16 vCPUs (AMD EPYC).", "Our DFT code, DD-RSH-CAM's screened stand-in single point with band energies (2 atoms, 5×5×5 k-mesh, bands at 1 k-point): 5 s on 16 vCPUs (AMD EPYC).", "Our DFT code, r²SCAN single point, 2 runs (2 atoms): 4 s (5×5×5 k-mesh) and 5 s (9×9×9 k-mesh) on 4 vCPUs (AMD EPYC).", "Our DFT code, r²SCAN single point with band energies, 2 runs (2 atoms, 5×5×5 k-mesh): 3 s (bands at 6 k-points) and 5 s (bands at 46 k-points) on 4 vCPUs (AMD EPYC).", "Our DFT code, HSE06 single point with band energies (2 atoms, 5×5×5 k-mesh, bands at 1 k-point): 9 s on 16 vCPUs (Intel Xeon).", "Our DFT code, r²SCAN single point with band energies (2 atoms, 7×7×7 k-mesh, bands at 4 k-points): 6 s on 4 vCPUs (Intel Xeon).", "Our DFT code, r²SCAN DFPT Γ-point phonons, permittivity and Born charges with their ground state (2 atoms, 5×5×5 k-mesh, further k-points of its own for the field's response): 25 s on 4 vCPUs (Intel Xeon).", "pydefect, finite-size charge corrections, 25 runs: 2 to 4 s each on 4 vCPUs (AMD EPYC), summing to 60 s.", "Its runs, timed or not, include those on the perfect crystal, and the semilocal search for the defect's structures."]}}